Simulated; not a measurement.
{"formula": "BiPtTeO6", "space_group": "P-31c", "property": "surface energy and work function", "of": {"face": "(1 0 -1 3)", "terminations": ["O, with Bi at 0.57 Å, PtO2 at 0.77 Å and O at 1.34 Å beneath it as cut", "O, with PtO2 at 0.77 Å and O at 1.34 Å beneath it as cut"]}, "method": {"name": "r²SCAN on a slab", "program": "dft", "known_error": "In our r²SCAN tests, work functions were 0.2 eV too low on average and up to 0.7 (37 faces of 16 crystals), and five elements' mean surface energies within 21% of measurement; compounds' are untested."}, "notes": ["The surface stress is rough: in our test on one face of a metal, it went from 0.8 to 1.9 N/m with the mesh and the thickness.", "The cut isn't flat, but goes round some atoms.", "The cut breaks 7.7 Bi–O (2.40 Å), 2.2 Pt–O (2.05 Å) and 2.2 Te–O (2.01 Å) bonds per nm², for the two new faces together.", "The slab's two sides differ, so its energy and stress are their means, and any pair of numbers is in the order of the terminations.", "The slab is bare and stoichiometric. A learned potential (PET-OMat) chose its cut and starting positions, from which r²SCAN relaxed it, with its middle held. A reconstruction may have been missed, and no other thickness was tried.", "The values leave out spin–orbit coupling."], "caution": "Some of these results are doubtful; see the notes after them.", "values": {"mean_surface_energy_J_per_m2": 0.39, "work_function_eV": [4.52, 5.81], "mean_tensile_surface_stress_averaged_over_directions_N_per_m": 1.2, "outer_atoms_move_out_from_slab_middle_A": [{"O": -0.17}, {"O": -0.22}]}, "structure": {"cell": {"a": 5.342, "c": 10.027}, "sites": [["Bi", "2b", 0, 0, 0], ["Pt", "2c", "1/3", "2/3", 0.25], ["Te", "2d", "2/3", "1/3", 0.25], ["O", "12i", -0.0051, 0.359, 0.1414]], "relaxed_in": "r²SCAN", "starting_structure": "a calculated one from the Alexandria database", "slab": {"atoms": 72, "thickness_A": 10.8, "surface_cell": {"a": 5.34, "b": 17.33, "gamma": 81.1}}}, "ground_state": {"method": "r²SCAN", "program": "dft", "energy_above_hull_meV_per_atom": 106, "magnetic_order": "none"}, "notes_on_the_results": {"notes": ["Relaxed in a learned potential, the crystal itself gains a little by distorting, which may have lowered this surface energy by up to 0.04 J/m².", "The atoms of so soft a crystal can stay where the learned potential left them, with forces under the limit, so the outer atoms' moves are unsure.", "Another cut of this face gives 0.45 J/m², as the mean of its two sides.", "The remaining notes are on the crystal's structure and ground state.", "Spin–orbit coupling takes the ground state's density of states at the Fermi level from 0.20 to 0.28 per eV per atom."]}, "run_times": {"this_property": ["The learned potential PET-OMat, first guess at the structure, which DFT may not use (18 atoms): 8 s on 4 vCPUs (AMD EPYC).", "The learned potential PET-OMat, screening and relaxations of candidate slabs, 4 runs (at most 112 atoms): from 1.7 min (1 face) to 6.6 min (13 faces) on 16 vCPUs, summing to 15 min.", "r²SCAN relaxation in a fixed cell, 4 runs (cell with vacuum): from 59 s (54 atoms, 28 k-points, 7 steps) to 15 min (72 atoms, 21 k-points, 12 steps) on 16 vCPUs, summing to 23 min.", "r²SCAN single point, 7 runs: from 46 s (18 atoms, 1,056 k-points) to 5.5 min (54 atoms, 55 k-points, cell with vacuum) on 16 vCPUs, summing to 17 min.", "Together these used 15 vCPU-hours.", "These runs were for 4 cuts of its faces together."]}}